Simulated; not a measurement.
{"formula": "Ca2CuSn", "space_group": "P4/mmm", "property": "Bader charges", "method": {"name": "r²SCAN, with Bader's analysis of the density", "program": "our DFT code", "known_error": "In our tests on over 100 crystals, our DFT code's and VASP's mean charges of an element differed by 0.01 e in the median, and by about 0.3 e at most, in perchlorates, where our DFT code's match a calculation with all the electrons."}, "notes": ["A Bader charge is not an oxidation state: in a salt it's usually smaller, and in an alloy it also counts how the atoms share the space.", "Our own script averages the atoms' charges, and gives any maximum of the density on a bond between two like atoms of a non-metal or metalloid to those atoms.", "Electrons between the atoms, as in an electride, count as an atom's unless the density has a maximum there.", "The values leave out spin–orbit coupling."], "structure": {"cell": {"a": 3.566, "c": 7.84}, "sites": [["Ca", "2g", 0, 0, 0.2261], ["Cu", "1c", 0.5, 0.5, 0], ["Sn", "1d", 0.5, 0.5, 0.5]], "relaxed_in": "r²SCAN", "starting_structure": "a calculated one from the Alexandria database"}, "values": {"mean_charges_e": {"Ca": 1.31, "Cu": -1.28, "Sn": -1.33}, "mean_basin_volumes_Å3": {"Ca": 14.9, "Cu": 30.0, "Sn": 39.8}}, "ground_state": {"method": "r²SCAN", "program": "our DFT code", "energy_above_hull_meV_per_atom": 215, "magnetic_order": "none"}, "notes_on_the_results": {"notes": ["The remaining notes are on the crystal's structure and ground state.", "Another structure of this formula, one built by analogy with a form of Ca₂AgSn, in space group Fm-3m, lies 35 meV per atom below the crystal."]}, "run_times": {"this_property": ["Our DFT code, r²SCAN single point with Bader charges (4 atoms, 2,028 k-points): 37 s on 4 vCPUs (Intel Xeon)."]}}